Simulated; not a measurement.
{"material": "amorphous Al₂Mg₂O₅ on Si₃Ge", "family": "amorphous insulators on silicon, germanium and other cubic channels", "design": {"channel": "Si3Ge", "host": "Mg", "guest": "Al", "share": 0.5, "nitrogen": 0}, "what": "one cell of amorphous Al₂Mg₂O₅", "formula": "Al28Mg28O70", "method": "Quenched from the melt with the learned potential PET-MAD, which also gave the vibrations, and relaxed with its cell in r²SCAN (our DFT code). The gap with vibrations is from one snapshot, so its difference from the gap at rest is noisy. A gap is at Γ. It passes over one filled level for every 20 anions, and up to as many empty ones that are spread over fewer than ten atoms. The optical permittivity is from r²SCAN in VASP.", "check_against_measurements": {"summary": "This method failed its check, against internal photoemission from one group on 12 channels and photoemission from seven groups on silicon. Between channels, a change in the insulator's conduction edge over the channel's valence edge was 0.68 eV off (root mean square), where 0.5 was allowed and predicting no change gives 0.70. A change of insulator was 0.69 eV off for electrons, against 0.64, and 0.87 for holes, against 0.92. Without silica, both were about twice as far off as predicting no change. Against internal photoemission, the conduction edges of insulators other than silica lay 0.5 eV too low on silicon, on average, and 0.5 eV too high on germanium. Barriers for holes were 0.7 eV too high on average, and Al₂O₃'s and HfO₂'s on silicon 0.9 to 2.3 eV too high. Nine of the alloy channels weren't compared, SiGe among them. The channel's gap, which the barrier for electrons subtracts, is unchecked, as are the density, the permittivity and the bonds.", "properties": {}}, "caveats": ["By our own rule, a cell is partly crystallised if its cations' strongest Bragg peak is over half a perfect crystal's. Glassy ones have 0.15 to 0.4 of it, and some lie between.", "The hybrid's gaps of these glasses can miss those of real films by about 2 eV either way. Silica's is 9.9 eV against a measured 8.9 (Afanas'ev and Stesmans, 2000)."], "quench_ps": 14.7, "partly_crystallised": false, "density_g_cm3": 3.012, "optical_permittivity_zz": 2.799, "gap_ev": {"r2scan": 3.921, "hse06": 4.952, "dielectric_dependent_pbe0": 6.742, "dielectric_dependent_pbe0_with_vibrations": 6.346}, "cations": {"Al": {"anions_around": 4.321, "median_bond_angstrom": 1.785}, "Mg": {"anions_around": 4.857, "median_bond_angstrom": 2.042}}, "largest_force_left_ev_angstrom": 0.015, "structure_from_learned_potential": {"lattice_angstrom": [[11.236, 0.0, 0.0], [0.0, 11.236, 0.0], [0.0, 0.0, 11.236]], "sites_fractional": [["Mg", 0.6018, 0.2035, 0.2902], ["O", 0.4278, 0.2118, 0.2587], ["Mg", 0.2147, 0.2268, 0.0839], ["O", 0.4076, 0.5117, 0.82], ["Al", 0.7821, 0.9725, 0.8637], ["Mg", 0.4332, 0.3884, 0.251], ["Mg", 0.839, 0.0303, 0.1591], ["Al", 0.3793, 0.0652, 0.2339], ["Al", 0.3512, 0.51, 0.4864], ["O", 0.2501, 0.6328, 0.4792], ["O", 0.8461, 0.5765, 0.3448], ["O", 0.3443, 0.8694, 0.588], ["Mg", 0.5915, 0.5885, 0.1373], ["Al", 0.7568, 0.8139, 0.0446], ["O", 0.0452, 0.1755, 0.1051], ["Al", 0.8167, 0.3974, 0.8796], ["O", 0.4848, 0.2715, 0.7663], ["Mg", 0.5516, 0.8288, 0.2016], ["O", 0.2263, 0.6667, 0.2192], ["Al", 0.3705, 0.1889, 0.8444], ["O", 0.7681, 0.702, 0.6692], ["O", 0.8416, 0.5568, 0.8793], ["O", 0.3967, 0.8431, 0.9655], ["Al", 0.8501, 0.1577, 0.3876], ["O", 0.3373, 0.4212, 0.6192], ["O", 0.9264, 0.1688, 0.5245], ["Al", 0.2041, 0.3553, 0.6787], ["O", 0.765, 0.1288, 0.8547], ["O", 0.6713, 0.3424, 0.9118], ["O", 0.069, 0.4693, 0.3693], ["O", 0.7949, 0.9553, 0.6955], ["Al", 0.3247, 0.7176, 0.5946], ["Mg", 0.5929, 0.6528, 0.6665], ["O", 0.4407, 0.7903, 0.3625], ["O", 0.6391, 0.6955, 0.2784], ["O", 0.4418, 0.685, 0.1502], ["Al", 0.8493, 0.6948, 0.8025], ["Mg", 0.1692, 0.5224, 0.1145], ["O", 0.5223, 0.042, 0.6075], ["O", 0.3098, 0.0385, 0.8266], ["O", 0.4466, 0.5499, 0.3589], ["O", 0.2413, 0.6989, 0.7289], ["Al", 0.9869, 0.5713, 0.2826], ["O", 0.541, 0.7953, 0.7696], ["Mg", 0.9526, 0.1614, 0.9442], ["Mg", 0.9582, 0.323, 0.14], ["O", 0.6098, 0.4599, 0.6685], ["O", 0.3102, 0.3793, 0.4007], ["Mg", 0.3071, 0.7224, 0.0492], ["O", 0.3177, 0.2768, 0.9617], ["Mg", 0.4356, 0.9403, 0.7251], ["O", 0.6958, 0.2202, 0.667], ["Al", 0.7461, 0.846, 0.5927], ["O", 0.4481, 0.6248, 0.574], ["Al", 0.4663, 0.4147, 0.712], ["Al", 0.1312, 0.7959, 0.2243], ["Mg", 0.2665, 0.9568, 0.9814], ["O", 0.1153, 0.9155, 0.8157], ["O", 0.1556, 0.0637, 0.5853], ["O", 0.2449, 0.2214, 0.7395], ["O", 0.632, 0.7182, 0.0163], ["O", 0.0163, 0.1325, 0.7851], ["O", 0.7423, 0.4637, 0.1188], ["Al", 0.3703, 0.6709, 0.2873], ["Al", 0.8171, 0.6292, 0.5015], ["O", 0.0004, 0.5065, 0.1426], ["O", 0.5183, 0.1272, 0.9175], ["Al", 0.6428, 0.3477, 0.0734], ["Mg", 0.8638, 0.1303, 0.6925], ["O", 0.8284, 0.8162, 0.8948], ["O", 0.7301, 0.8971, 0.1792], ["O", 0.5068, 0.43, 0.0904], ["Mg", 0.0976, 0.0751, 0.2434], ["Mg", 0.0827, 0.6548, 0.4872], ["O", 0.8389, 0.7927, 0.4666], ["Al", 0.1737, 0.3565, 0.3325], ["Al", 0.1598, 0.0747, 0.7494], ["Al", 0.1087, 0.7952, 0.7162], ["O", 0.1395, 0.2039, 0.3692], ["O", 0.1457, 0.8336, 0.0702], ["O", 0.8717, 0.7268, 0.1112], ["O", 0.1497, 0.4707, 0.7681], ["Mg", 0.5994, 0.4309, 0.4589], ["O", 0.1387, 0.9177, 0.3238], ["O", 0.6968, 0.127, 0.4193], ["Al", 0.7365, 0.3705, 0.6393], ["Mg", 0.3709, 0.2119, 0.4318], ["O", 0.8752, 0.2825, 0.292], ["Al", 0.5822, 0.0633, 0.0442], ["Mg", 0.8014, 0.7535, 0.2778], ["O", 0.6498, 0.9378, 0.9601], ["O", 0.8619, 0.3847, 0.729], ["O", 0.8934, 0.9962, 0.9955], ["Mg", 0.9886, 0.517, 0.7315], ["O", 0.6086, 0.3749, 0.2938], ["O", 0.0031, 0.6961, 0.7778], ["O", 0.0228, 0.7213, 0.3174], ["O", 0.7759, 0.3888, 0.4918], ["O", 0.0909, 0.817, 0.5599], ["O", 0.9506, 0.5662, 0.5635], ["O", 0.2529, 0.5737, 0.9764], ["O", 0.9226, 0.0336, 0.3141], ["Al", 0.605, 0.1582, 0.5512], ["Al", 0.542, 0.8096, 0.9225], ["Al", 0.0826, 0.1822, 0.5183], ["O", 0.5177, 0.2759, 0.4988], ["Mg", 0.4743, 0.9277, 0.4808], ["O", 0.2577, 0.062, 0.1357], ["O", 0.0965, 0.3296, 0.57], ["O", 0.6612, 0.1857, 0.1175], ["O", 0.3607, 0.0343, 0.3897], ["O", 0.6099, 0.8217, 0.5188], ["O", 0.219, 0.3736, 0.1827], ["O", 0.6632, 0.5957, 0.4922], ["Al", 0.6263, 0.21, 0.8263], ["Al", 0.2599, 0.5696, 0.819], ["O", 0.913, 0.3305, 0.9753], ["Mg", 0.986, 0.8843, 0.4206], ["Al", 0.5664, 0.697, 0.4206], ["Mg", 0.0083, 0.8637, 0.956], ["Mg", 0.2275, 0.9445, 0.4797], ["Mg", 0.8647, 0.5667, 0.0527], ["Mg", 0.7698, 0.4241, 0.2967], ["Mg", 0.3847, 0.4329, 0.9737], ["Mg", 0.9527, 0.4002, 0.4926], ["O", 0.5, 0.9948, 0.1611]]}, "structure_after_r2scan": {"lattice_angstrom": [[11.409, -0.051, 0.119], [-0.051, 11.115, -0.038], [0.119, -0.038, 11.116]], "sites_fractional": [["Mg", 0.5994, 0.2007, 0.2951], ["O", 0.4286, 0.2101, 0.2599], ["Mg", 0.2187, 0.2268, 0.0854], ["O", 0.4071, 0.517, 0.8208], ["Al", 0.7831, 0.9762, 0.8596], ["Mg", 0.4309, 0.3857, 0.2491], ["Mg", 0.8285, 0.0384, 0.161], ["Al", 0.3776, 0.0633, 0.2346], ["Al", 0.3505, 0.5064, 0.4872], ["O", 0.2483, 0.6262, 0.4887], ["O", 0.8455, 0.5777, 0.3412], ["O", 0.3431, 0.8691, 0.5905], ["Mg", 0.595, 0.5887, 0.1334], ["Al", 0.7575, 0.8196, 0.0404], ["O", 0.0514, 0.1772, 0.0994], ["Al", 0.8129, 0.3951, 0.8818], ["O", 0.4849, 0.2729, 0.7669], ["Mg", 0.5549, 0.8284, 0.201], ["O", 0.2339, 0.67, 0.2225], ["Al", 0.3702, 0.1877, 0.8427], ["O", 0.7677, 0.7032, 0.6666], ["O", 0.8431, 0.5559, 0.8758], ["O", 0.3995, 0.8453, 0.9623], ["Al", 0.8494, 0.1555, 0.3863], ["O", 0.3407, 0.4189, 0.6221], ["O", 0.9251, 0.1807, 0.5217], ["Al", 0.2057, 0.3547, 0.6803], ["O", 0.7635, 0.1329, 0.8537], ["O", 0.6691, 0.3422, 0.9163], ["O", 0.0641, 0.4633, 0.3702], ["O", 0.7949, 0.961, 0.6906], ["Al", 0.326, 0.7156, 0.5977], ["Mg", 0.5926, 0.6527, 0.666], ["O", 0.4436, 0.7878, 0.3641], ["O", 0.6395, 0.694, 0.2773], ["O", 0.4464, 0.6844, 0.1464], ["Al", 0.8503, 0.6953, 0.7979], ["Mg", 0.1717, 0.5241, 0.1205], ["O", 0.5164, 0.0448, 0.6094], ["O", 0.3065, 0.0373, 0.8268], ["O", 0.4428, 0.5422, 0.3549], ["O", 0.2416, 0.7015, 0.7348], ["Al", 0.9868, 0.5681, 0.2855], ["O", 0.5423, 0.7953, 0.767], ["Mg", 0.9559, 0.1621, 0.9432], ["Mg", 0.9622, 0.3226, 0.136], ["O", 0.6091, 0.463, 0.6715], ["O", 0.3058, 0.3722, 0.4065], ["Mg", 0.3133, 0.7232, 0.0501], ["O", 0.32, 0.2782, 0.9614], ["Mg", 0.4332, 0.9387, 0.7304], ["O", 0.6912, 0.2221, 0.6664], ["Al", 0.7461, 0.8488, 0.59], ["O", 0.4502, 0.6266, 0.5696], ["Al", 0.4666, 0.417, 0.7141], ["Al", 0.1354, 0.795, 0.2276], ["Mg", 0.2649, 0.955, 0.9814], ["O", 0.1123, 0.9178, 0.8202], ["O", 0.1518, 0.0633, 0.5841], ["O", 0.2459, 0.2203, 0.7396], ["O", 0.6353, 0.7199, 0.013], ["O", 0.0152, 0.1351, 0.7809], ["O", 0.7443, 0.4687, 0.1147], ["Al", 0.3765, 0.6686, 0.2852], ["Al", 0.8164, 0.6282, 0.5013], ["O", 0.0032, 0.5078, 0.1416], ["O", 0.5159, 0.1229, 0.9148], ["Al", 0.642, 0.3484, 0.0835], ["Mg", 0.8627, 0.142, 0.6939], ["O", 0.8281, 0.8199, 0.8884], ["O", 0.7261, 0.8986, 0.1792], ["O", 0.5072, 0.4312, 0.0901], ["Mg", 0.0941, 0.0733, 0.2402], ["Mg", 0.0833, 0.6508, 0.4905], ["O", 0.8396, 0.7933, 0.4639], ["Al", 0.1732, 0.354, 0.336], ["Al", 0.1576, 0.0751, 0.7498], ["Al", 0.1094, 0.7955, 0.7197], ["O", 0.1309, 0.2023, 0.366], ["O", 0.1462, 0.8324, 0.0721], ["O", 0.8758, 0.7362, 0.1038], ["O", 0.1504, 0.4711, 0.7711], ["Mg", 0.6, 0.4325, 0.4511], ["O", 0.1383, 0.9194, 0.3259], ["O", 0.6983, 0.1231, 0.4201], ["Al", 0.7325, 0.3733, 0.6382], ["Mg", 0.3735, 0.2095, 0.4379], ["O", 0.8676, 0.2735, 0.2795], ["Al", 0.5789, 0.0623, 0.0428], ["Mg", 0.7992, 0.7568, 0.2754], ["O", 0.6508, 0.9392, 0.9578], ["O", 0.8579, 0.3783, 0.7266], ["O", 0.8888, 0.9991, 0.9973], ["Mg", 0.9888, 0.5127, 0.737], ["O", 0.6127, 0.3729, 0.2821], ["O", 0.0031, 0.6945, 0.7777], ["O", 0.0289, 0.7169, 0.3203], ["O", 0.7741, 0.3903, 0.4882], ["O", 0.0926, 0.8155, 0.562], ["O", 0.9465, 0.5641, 0.5654], ["O", 0.2542, 0.5738, 0.9802], ["O", 0.9213, 0.0298, 0.3131], ["Al", 0.6047, 0.1571, 0.5517], ["Al", 0.5447, 0.8102, 0.9212], ["Al", 0.0806, 0.1821, 0.5187], ["O", 0.5234, 0.2741, 0.4902], ["Mg", 0.4728, 0.928, 0.4825], ["O", 0.2584, 0.0609, 0.1374], ["O", 0.0986, 0.3302, 0.5733], ["O", 0.6589, 0.1821, 0.1182], ["O", 0.3596, 0.032, 0.3919], ["O", 0.6125, 0.8277, 0.516], ["O", 0.2243, 0.3757, 0.186], ["O", 0.6633, 0.5972, 0.4908], ["Al", 0.624, 0.2109, 0.8275], ["Al", 0.2599, 0.5702, 0.8223], ["O", 0.913, 0.3316, 0.9729], ["Mg", 0.9878, 0.8822, 0.4231], ["Al", 0.5687, 0.7002, 0.4226], ["Mg", 0.0032, 0.8616, 0.9647], ["Mg", 0.2269, 0.9417, 0.4817], ["Mg", 0.8705, 0.57, 0.0511], ["Mg", 0.7731, 0.4219, 0.2924], ["Mg", 0.3872, 0.4351, 0.9753], ["Mg", 0.95, 0.3931, 0.5021], ["O", 0.4973, 0.9918, 0.1612]]}, "run_times": ["r²SCAN and HSE06 on the channel's crystal in our DFT code (8 atoms): 120 s on 16 vCPUs (Intel Xeon).", "melt, quench and vibrations of the glass with PET-MAD, 6 runs (126 atoms): 1,269 to 2,663 s each on 4 vCPUs (AMD EPYC, Intel Xeon).", "r²SCAN relaxation of the glass in our DFT code, 6 runs (126 atoms): 90 to 244 s each on 16 vCPUs (AMD EPYC, Intel Xeon).", "levels of the glass in our DFT code, once with HSE06 and twice with dielectric-dependent PBE0, 6 runs (126 atoms): 185 to 324 s each on 16 vCPUs (AMD EPYC).", "melt and quench of the insulator on the channel with PET-MAD, 10 runs (248 atoms): 538 to 3,860 s each on 16 vCPUs (AMD EPYC, Intel Xeon).", "r²SCAN relaxation of the stack in our DFT code, 10 runs (248 atoms): 122 to 525 s each on 16 vCPUs (AMD EPYC, Intel Xeon)."]}